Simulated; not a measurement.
{"formula": "BaYSn3", "space_group": "Cmcm", "property": "Bader charges", "method": {"name": "r²SCAN, with Bader's analysis of the density", "program": "our DFT code", "known_error": "In our tests on over 100 crystals, our DFT code's and VASP's mean charges of an element differed by 0.01 e in the median, and by about 0.3 e at most, in perchlorates, where our DFT code's match a calculation with all the electrons."}, "notes": ["Sites are numbered by element in the order of the structure's list, and are given only where an element's atoms differ by 0.05 e or more.", "A Bader charge is not an oxidation state: in a salt it's usually smaller, and in an alloy it also counts how the atoms share the space.", "Our own script averages the atoms' charges, and gives any maximum of the density on a bond between two like atoms of a non-metal or metalloid to those atoms.", "Electrons between the atoms, as in an electride, count as an atom's unless the density has a maximum there.", "The values leave out spin–orbit coupling."], "structure": {"cell": {"a": 4.795, "b": 30.399, "c": 4.487}, "sites": [["Ba", "4c", 0, 0.0787, 0.25], ["Y", "4c", 0, 0.7972, 0.25], ["Sn", "4c", 0, 0.3674, 0.25], ["Sn", "4c", 0, 0.4723, 0.25], ["Sn", "4c", 0, 0.6957, 0.25]], "relaxed_in": "r²SCAN", "starting_structure": "a calculated one from the Alexandria database"}, "values": {"mean_charges_e": {"Ba": 1.25, "Y": 1.59, "Sn": -0.95}, "charges_of_unlike_sites_e": {"Sn1": -0.92, "Sn2": -0.64, "Sn3": -1.28}, "mean_basin_volumes_Å3": {"Ba": 29.6, "Y": 19.2, "Sn": 38.2}}, "ground_state": {"method": "r²SCAN", "program": "our DFT code", "energy_above_hull_meV_per_atom": 86, "magnetic_order": "none"}, "run_times": {"this_property": ["Our DFT code, r²SCAN single point with Bader charges (10 atoms, 288 k-points): 79 s on 4 vCPUs (Intel Xeon)."]}}